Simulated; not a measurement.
{"material": "amorphous Hf₅₀Si₄₅Ta₅ oxide", "nominal_atomic_percent": {"Hf": 16.53, "O": 66.94, "Si": 14.88, "Ta": 1.65}, "how_its_cells_were_made": "The learned potential PET-MAD-S 1.6 cooled 6 melts of about 102 atoms (starting temperature 4200 to 4500 K) at 91 to 99 K/ps, with its pressure corrected to DFT's, to 45% of their starting temperature, and then to 300 K in a few ps. VASP, in r²SCAN+rVV10 without spin, then relaxed each glass's atoms and volume at 0 K. Springs kept the hot anions from pairing. So fast a quench leaves more disorder than a real glass has, and the composition may really crystallise or unmix.", "cells": 6, "density": {"method": "The volume that VASP's r²SCAN+rVV10 gave after the learned potential's quench.", "known_error": "It was 4% from the measured density (root mean square) in 45 oxide glasses and dense films.", "g_per_cm3": 5.87}, "thermal_conductivity": {"method": "Calculated by the harmonic theory of Allen and Feldman, in r²SCAN+rVV10 without spin, by our plane-wave PAW DFT code. That relaxed each cell's atoms again at its volume, to 0.003 eV/Å, and found its force constants by perturbation theory, at 500 eV and Γ. They were interpolated to 4×4×4 wavevectors, with the long-ranged forces of the Born charges. A mode's diffusivity sums its couplings to the others by the heat flux, and we gave that sum's delta function a Gaussian's standard deviation of 1.2 to 1.3 meV, which is four spacings of the lower half of the modes. The modes have Bose–Einstein statistics, and the structure is frozen at every temperature. Anharmonicity, the long free paths of sound waves, any electrons' heat and a film's interfaces are left out.", "known_error": "It usually reads low, and it failed its check on films. For about 55 bulk oxide glasses at room temperature, it gave a median 0.8 of the measured value, and 0.65 to 1.1 for eight in ten. About a quarter of those were measured as diffusivities, which we multiplied by our own heat capacities. For 19 oxide and nitride films the median was 0.8 too, but that range was 0.5 to 1.6, and it predicted the changes between one laboratory's films no better than assuming none. In–Zn and In–Ga–Zn oxides read 0.45 to 0.75, and no oxide of Hf or Zr could be checked. Other temperatures are nearly unchecked, and the cold values can be much lower still, as Si₃N₄'s was at 100 K.", "numerical_tests": "In tests on three to fourteen oxide cells each, other k-points, a higher cutoff or HSE06 moved the value at 300 K by under 2%. Twice the atoms moved Al₂O₃'s by 2%, and SiO₂'s by −1 ± 8%. VASP's force constants, with our own sum, agreed within 3% in two cells.", "cautions": ["Some of these results are doubtful; see the notes after them."], "at_300_k_w_per_m_k": 0.609, "its_standard_error_over_the_cells": 0.009, "by_cell_at_300_k_w_per_m_k": {"1": 0.627, "2": 0.601, "3": 0.572, "4": 0.607, "5": 0.639, "6": 0.61}, "thermal_diffusivity_at_300_k_mm2_per_s": 0.29, "by_temperature_w_per_m_k": {"100 K": 0.321, "150 K": 0.429, "200 K": 0.507, "250 K": 0.565, "300 K": 0.609, "400 K": 0.67, "500 K": 0.708, "600 K": 0.732}, "notes_on_the_results": {"cautions": ["In cell 5, some interpolated modes away from Γ are imaginary, and are left out."]}}, "minimum_thermal_conductivity": {"method": "Cahill and Pohl's formula, for comparison, with the speeds of sound from Voigt's averages of VASP's r²SCAN+rVV10 elastic constants. For those a learned potential proposed how the ions follow a strain.", "known_error": "For about 75 oxides and nitrides, the value at 300 K was a median 1.0 times the measured one, and 0.7 to 1.6 for eight in ten. Such cells' Young's moduli average about a fifth under the measured ones, so the speeds are probably a tenth low.", "longitudinal_and_transverse_speeds_km_per_s": [4.56, 2.57], "at_300_k_w_per_m_k": 0.87, "at_high_temperature_w_per_m_k": 0.96}, "thermodynamics": {"method": "Our harmonic sums over the same r²SCAN+rVV10 modes of our DFT code, at constant volume.", "known_error": "They weren't checked against measurements. They leave out anharmonicity, expansion, the glass transition and the configurational entropy.", "heat_capacity_j_per_g_k": {"100 K": 0.145, "150 K": 0.217, "200 K": 0.275, "250 K": 0.322, "300 K": 0.358, "400 K": 0.41, "500 K": 0.443, "600 K": 0.465}, "vibrational_entropy_at_300_k_j_per_k_and_mole_of_atoms": 17.7, "zero_point_energy_mev_per_atom": 84.1}, "vibrations": {"method": "Our sums over the same harmonic r²SCAN+rVV10 modes and Allen–Feldman diffusivities of our DFT code, with the cells pooled. A participation ratio is 1 where all atoms share a mode's energy equally.", "known_error": "They weren't checked against measurements. In four cells of various glasses, VASP's wavenumbers agreed within about 5 cm⁻¹ (root mean square). So small a cell describes the lowest band poorly, and overstates a localised mode's participation ratio.", "columns": ["per cent of the modes", "their mean diffusivity in mm²/s", "per cent of the conductivity at 300 K", "their mean participation ratio at Γ", "per cent of the infrared intensity at Γ, by the Born charges of every cell"], "by_wavenumber_per_cm": {"0 to 100": [8.8, 0.55, 24.2, 0.2, 0.5], "100 to 200": [15.9, 0.342, 26.4, 0.32, 2.6], "200 to 300": [14.2, 0.261, 16.7, 0.38, 6.8], "300 to 400": [12.2, 0.227, 11.2, 0.33, 10.6], "400 to 500": [11.6, 0.21, 8.5, 0.3, 12.3], "500 to 600": [10.0, 0.213, 6.3, 0.27, 11.0], "600 to 700": [5.5, 0.175, 2.4, 0.19, 6.3], "700 to 800": [4.4, 0.137, 1.2, 0.14, 7.0], "800 to 900": [4.5, 0.135, 0.9, 0.11, 11.8], "900 to 1000": [5.9, 0.161, 1.1, 0.14, 14.3], "1000 to 1100": [5.3, 0.217, 1.0, 0.14, 12.9], "1100 to 1200": [1.5, 0.247, 0.2, 0.06, 3.2], "1200 to 1300": [0.2, 0.031, 0.0, 0.02, 0.6]}}, "dielectric_response": {"method": "Perturbation theory in r²SCAN+rVV10 by our DFT code, on a shifted 2×2×2 mesh, with the ions' part from the harmonic modes at Γ. One soft mode can dominate that part in a cell, so these are medians over every cell.", "known_error": "These weren't themselves checked against measurements. In 356 oxide cells both constants were a median 2% above those of a method in VASP, whose static constant erred by about 25% against measured oxides. That one was 1.6 to 1.8 times too high for five of nine films with much La or Zr, and only 0.4 to 0.6 of the four highest measured constants, those of Nb₂O₅, SrTa₂O₆, LaLuO₃ and a bismuth borate.", "electronic_dielectric_constant": 3.23, "static_dielectric_constant": 10.5, "mean_born_charges_e": {"Hf": 4.65, "O": -2.07, "Si": 3.53, "Ta": 5.21}}, "run_times": ["r²SCAN+rVV10 relaxation, perturbation theory with a field and Allen–Feldman sums in our DFT code, 6 runs (99 to 103 atoms): 654 to 751 s each on 16 vCPUs (AMD EPYC)."]}